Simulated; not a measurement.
{"formula": "TiSe2", "space_group": "R-3m", "property": "electric field gradients and quadrupole couplings", "method": {"name": "r²SCAN+rVV10", "program": "dft", "known_error": "In our tests on 74 crystals, 83 quadrupole couplings of various elements lay typically 10% from the measured ones, and within 25% four times in five, though small ones can be far off."}, "notes": ["The gradients are for atoms at rest. Vzz is the tensor's principal value of largest size. A coupling is the size of eQVzz/h, for the isotope's tabulated quadrupole moment Q (Stone, IAEA, INDC(NDS)-0833, 2021)."], "caution": "Some of these results are doubtful; see the notes after them.", "structure": {"cell": {"a": 3.541, "c": 18.835}, "sites": [["Ti", "3a", 0, 0, 0], ["Se", "6c", 0, 0, 0.2524]], "relaxed_in": "r²SCAN+rVV10", "starting_structure": "a calculated one from the Open Quantum Materials Database"}, "values": {"sites": {"Ti": {"Vzz_1e21_V_per_m2": -2.29, "asymmetry": 0.0, "Vzz_axis": "along c", "isotope": "49Ti", "quadrupole_coupling_size_MHz": 13.7, "highest_NQR_line_MHz": 2.93}, "Se": {"Vzz_1e21_V_per_m2": -4.43, "asymmetry": 0.0}}}, "ground_state": {"method": "r²SCAN+rVV10", "program": "dft", "energy_above_hull_meV_per_atom": 11, "magnetic_order": "none"}, "notes_on_the_results": {"notes": ["At Se, a coarser mesh of k-points may change the gradient by up to a quarter, or by 0.04 × 10²¹ V/m² where it is small.", "The remaining notes are on the crystal's structure and ground state.", "The crystal lies 11 meV per atom above another structure of this formula, in space group P-3m1."]}, "run_times": {"this_property": ["r²SCAN+rVV10 single point with electric field gradients, 2 runs (3 atoms): 7 s (6,250 k-points) and 15 s (16,384 k-points) on 16 vCPUs (AMD EPYC)."]}}